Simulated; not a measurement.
{"formula": "Mg3Ni4In", "space_group": "P4/mmm", "property": "optical response and colour of a metal", "method": {"name": "r²SCAN", "program": "dft", "known_error": "In our tests on 21 metals, its reflectance near 633 nm missed the measured one by 4 percentage points in the median, but by 19 to 28 in copper, TiN and AuAl₂, and in an earlier test by 38 in VN."}, "notes": ["The spectrum is that of independent particles, without local fields or spin–orbit coupling. The free electrons' damping isn't calculated, but taken as 0.1 eV. The transitions between bands are smeared by 0.1 eV, and their lifetimes, which would smooth peaks and dips, are left out.", "A reflectance is a flat surface's at normal incidence, and the colour is that of its mirror reflection in daylight. They and ε are means over polarisations. The film is free-standing and has that mean ε, and the sunlight is AM1.5G. The sphere is far smaller than the wavelength, and a value for a range is a mean over photon energy. The dip is the lowest clear local minimum from 390 to 750 nm, and its place is only rough.", "These are the figures of the magnetic order that is given, and can change much with that order. The plasma energy and colour can be far off if the moments are false.", "The lowest plasmon is taken as the first energy at which ε₁ rises through zero with an ε₂ under 2, or under 5 if that zero is sharp. The strongest peak of energy loss can lie far higher. Over 8 eV ε₁ often grazes zero, so the plasmon can be many eV wide, and another zero could have counted. Its energy hasn't been tested against measurement."], "caution": "The crystal's structure or ground state is in some doubt; see the notes after the results.", "values": {"unscreened_plasma_energy_of_free_electrons_eV": 5.72, "least_unscreened_plasma_energy_over_polarisations_eV": 5.51, "polarisation_of_plasmon_and_onset": "none, as they are those of the mean ε", "lowest_plasmon_eV": 14.03, "interband_onset_eV": null, "reflectance_percent": {"450 nm": 40, "550 nm": 47, "633 nm": 58, "650 nm": 59}, "permittivity_at_633_nm": {"ε1": -6.0, "ε2": 11}, "dip_in_reflectance": {"wavelength_nm": 420, "reflectance_percent": 39}, "interband_ε2": {"0.5 eV": 50, "0.75 eV": 24, "1 eV": 18, "1.25 eV": 16, "1.5 eV": 15, "2 eV": 10, "3 eV": 10, "5 eV": 5.1}, "plasmonic_quality_−ε1/ε2_at_633_nm": 0.55, "colour_CIELAB": {"L*": 75, "a*": 5, "b*": 10, "C*": 11}, "sunlight_absorbed_by_an_opaque_piece_percent": 37, "daylight_through_a_10_nm_film_percent": 40, "width_of_hyperbolic_range_eV": 0.0, "absorption_of_a_small_sphere_in_water_um2_per_um3": {"400 to 700 nm": 23, "700 to 1350 nm": 6.3}, "mean_interband_ε2_from_800_to_2500_nm": 21}, "structure": {"cell": {"a": 4.293, "c": 6.104}, "sites": [["Mg", "1a", 0, 0, 0], ["Mg", "1b", 0, 0, 0.5], ["Mg", "1c", 0.5, 0.5, 0], ["Ni", "4i", 0, 0.5, 0.2475], ["In", "1d", 0.5, 0.5, 0.5]], "relaxed_in": "r²SCAN", "starting_structure": "a calculated one from the Alexandria database"}, "ground_state": {"method": "r²SCAN", "program": "dft", "energy_above_hull_meV_per_atom": 46, "magnetic_order": "ferromagnetic", "kind_of_order_is_decided_in_this_method": false}, "notes_on_the_results": {"notes": ["The free electrons' plasma energy is 5.72 eV (5.8 across c and 5.5 along c). The mean ε₁ first rises through zero at 2.55 eV, but with an ε₂ of 9.3 that is too damped to count as a plasmon. The lowest zero that is sharp, or has little loss, is the plasmon at 14.03 eV.", "Up to 8 eV, the mean ε₂ of the transitions between bands has a local peak of 16 at 3.4 eV. It is already over 1 at 0.3 eV, the lowest energy that is looked at, so no onset is given. A clear window, in which it stays under 1 just above the plasmon, is looked for only where the plasmon lies under 5 eV.", "Between 0.5 and 5 eV, a small sphere of it in water absorbs with its most prominent peak at 2.52 eV, where its cross-section for each volume is 26 μm² per μm³ and ε is −0.39 + 9.3i. By 5 eV that cross-section has risen further, to 102. The sphere's plasmon needs ε₁ near −3.5 and a small ε₂.", "The remaining notes are on the crystal's structure and ground state.", "The magnetic order is undecided, since the lowest states are too close to rank with confidence. DFT often gives a metal weak moments that the real one lacks, so this one's may not be real."]}, "run_times": {"this_property": ["r²SCAN single point with independent-particle optics (8 atoms, 768 k-points, 384-point k-mesh for the optics, 117 bands, k·p interpolation between the k-points, spin-polarised): 3.0 min on 4 vCPUs (AMD EPYC)."]}}